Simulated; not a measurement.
{"formula": "Ni3In2S2", "space_group": "R-3m", "property": "relaxed structure and formation energy", "method": {"name": "r²SCAN", "program": "dft", "known_error": "On compounds other than oxides and halides in our tests, it missed measured formation enthalpies by 0.06 eV per atom and volumes by 1.6% on average."}, "notes": ["A learned potential took the relaxation's first steps, and DFT finished it. No distortion of lower symmetry was looked for, except any that an order of spins or orbitals brings, so the crystal may be unstable against one.", "The hull is built from a list of measured and predicted phases of these elements, in the same method. Most of those were relaxed by a learned potential and then loosely by DFT, which in a few left the potential's cell as it was.", "In our tests the cohesive energies of 22 transition metals missed by 0.4 eV per atom on average, and a compound carries its elements' errors in proportion.", "The states at the Fermi level are averaged over about 0.1 eV.", "A label such as In1 counts that element's sites, in the structure's order.", "Our list of phases has no other structure of this formula, so none was compared."], "structure": {"cell": {"a": 5.375, "c": 13.487}, "sites": [["Ni", "9d", 0.5, 0, 0.5], ["In", "3a", 0, 0, 0], ["In", "3b", 0, 0, 0.5], ["S", "6c", 0, 0, 0.2769]], "relaxed_in": "r²SCAN", "before_relaxation": {"source": "a calculated one from the Materials Project", "space_group": "R-3m", "cell": {"a": 5.378, "c": 13.482}, "sites": [["Ni", "9d", 0.5, 0, 0.5], ["In", "3a", 0, 0, 0], ["In", "3b", 0, 0, 0.5], ["S", "6c", 0, 0, 0.2769]]}}, "values": {"formation_energy_eV_per_atom": -0.488, "energy_above_hull_meV_per_atom": 0, "cohesive_energy_eV_per_atom": 4.01, "band_gap_eV": 0.0, "states_at_fermi_level_per_eV_per_atom": 0.42, "unenhanced_sommerfeld_coefficient_mJ_per_K2_per_mol_of_atoms": 0.99, "density_g_per_cm3": 6.94, "volume_Å3_per_atom": 16.07, "magnetic_order": "none", "dimensions_of_bonding": 3, "is_polar": false, "nearest_neighbours_Å": {"Ni–S": 2.15, "Ni–In": 2.69}, "neighbours": {"Ni": "2 S at 2.15 Å (180° apart), 4 Ni at 2.69 Å and 4 In (2 at 2.69 and 2 at 2.73 Å)", "In1": "6 Ni at 2.73 Å and 6 S at 3.20 Å [2 more S at 3.74 Å]", "In2": "6 Ni at 2.69 Å and 2 S at 3.01 Å [6 more S at 3.44 Å]", "S": "3 Ni at 2.15 Å and 4 In (1 at 3.01 and 3 at 3.20 Å)"}, "shortest_distances_of_other_pairs_Å": {"In–In": 3.83}, "lowest_mixture_of_other_formulas": [{"formula": "NiIn", "space_group": "P6/mmm", "share_of_atoms": 0.396, "formation_energy_eV_per_atom": -0.222, "structure_is_from": "the Materials Project"}, {"formula": "Ni3S2", "space_group": "R32", "share_of_atoms": 0.385, "formation_energy_eV_per_atom": -0.432, "structure_is_from": "the Materials Project"}, {"formula": "In2S3", "space_group": "I4_1/amd", "share_of_atoms": 0.22, "formation_energy_eV_per_atom": -0.767, "structure_is_from": "the Materials Project"}], "energy_above_that_mixture_meV_per_atom": -66}, "measured": ["Measurements find no magnetic order, down to 2 K, from the magnetic susceptibility, on a single crystal (Zhang et al., arXiv:2201.03171, 2022)."], "notes_on_the_results": {"notes": ["The formation energy is relative to ferromagnetic fcc Ni, tetragonal In and orthorhombic S₈.", "The relaxed crystal is itself among the listed phases, one from the Materials Project, and the Materials Project or the COD lists a sample in its space group.", "No lower state came from starting with parallel or opposed spins."]}, "run_times": {"relaxation_and_ground_state": ["r²SCAN single point, 10 runs: from 3 s (7 atoms, 7×7×7 k-mesh, light settings) to 52 s (7 atoms, 7×7×7 k-mesh, spin-polarised, light settings) on 4 vCPUs (AMD EPYC), summing to 2.9 min.", "r²SCAN single point, 3 runs (14 atoms, spin-polarised, light settings): from 15 s (200 k-points) to 70 s (216 k-points) on 16 vCPUs (AMD EPYC), summing to 2.5 min.", "r²SCAN relaxation, 2 runs (7 atoms, 7×7×7 k-mesh, spin-polarised, 7 steps): 46 to 66 s each on 16 vCPUs (AMD EPYC).", "r²SCAN single point with band energies (7 atoms, 432 k-points, bands at 189 k-points): 31 s on 4 vCPUs (AMD EPYC).", "Together these used 83 vCPU-minutes."]}}